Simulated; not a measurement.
{"formula": "Rb2PbThSe4", "space_group": "P2/m", "property": "lattice thermal conductivity", "of": {"temperature_K": 300}, "method": {"name": "the phonons' Boltzmann equation with three-phonon, four-phonon and isotope scattering, and wave-like tunnelling between branches, on forces from r²SCAN+rVV10", "program": "The DFT code, phono3py 4.13 and FourPhonon 1.3, with our own scripts for the force constants", "known_error": "In our test of r²SCAN near 300 K on 44 crystals that are bonded in three dimensions, it lay typically 13% above single crystals' measured values and 50% above polycrystals', and one in ten was off by a factor of 2."}, "notes": ["The crystal is taken as perfectly ordered, and any mixing of its elements on one kind of site, as in a solid solution, would usually lower the conductivity, and greatly if their masses differ widely.", "The conductivity is a mean over directions, for the perfect lattice as it is at 0 K, whether or not that survives to this temperature.", "The force constants were fitted to the forces in 178 randomly displaced supercells, with Born charges found by perturbation theory with r²SCAN.", "The strongest bonds set the cubic forces' share, which says little of a loosely held atom.", "The carriers' medians are weighted by the heat that each mode carries, and that of the free path needn't be the product of the other two. These medians follow whichever modes still carry the heat, so more scattering can raise them.", "Branches are counted from the lowest at each wavevector.", "The phonons' mesh has 1,377 wavevectors, and a listed mode's share of the heat is that of all its equivalent wavevectors together. The modes nearest Γ also stand for the longer waves that the mesh misses, so their shares, and those of the lowest frequencies, depend on the mesh.", "Tunnelling between branches is in the conductivity, and is left out of the shares of the heat and of the medians.", "An element's sites are numbered in the order in which the structure lists them.", "Wavevectors q are in the reciprocal axes of the conventional cell.", "The vibrations are calculated without spin–orbit coupling, which can shift them with such heavy atoms."], "caution": "The crystal's structure or ground state is in some doubt; see the notes after the results.", "structure": {"cell": {"a": 7.649, "b": 4.393, "c": 8.235, "beta": 107.54}, "sites": [["Rb", "1a", 0, 0, 0], ["Rb", "1e", 0.5, 0.5, 0], ["Pb", "1f", 0, 0.5, 0.5], ["Th", "1g", 0.5, 0, 0.5], ["Se", "2m", 0.2542, 0, 0.7057], ["Se", "2n", 0.2792, 0.5, 0.2973]], "relaxed_in": "r²SCAN+rVV10", "starting_structure": "a calculated one from the Alexandria database"}, "values": {"conductivity_W_per_m_K": 1.4, "conductivity_by_axis_W_per_m_K": {"a": 1.5, "b": 1.6, "c": 1.1}, "principal_conductivities_W_per_m_K": [1.0, 1.5, 1.6], "isotopically_pure_conductivity_W_per_m_K": 1.4, "conductivity_in_100_nm_grains_W_per_m_K": 1.1, "conductivity_by_axis_within_one_100_nm_grain_W_per_m_K": {"a": 1.1, "b": 1.3, "c": 0.81}, "frequency_below_which_heat_is_carried_in_100_nm_grains_cm-1": {"50%": 38, "90%": 104}, "percent_of_heat_by_the_lowest_three_branches_in_100_nm_grains": 63, "lattice_thermal_diffusivity_mm2_per_s": 1.1, "isochoric_heat_capacity_MJ_per_m3_K": 1.23, "heat_carriers": {"median_free_path_nm": 17, "median_speed_km_per_s": 1.5, "median_lifetime_ps": 9.9, "percent_of_heat_capacity_that_carries_half_the_heat": 1.9}, "frequency_below_which_heat_is_carried_cm-1": {"50%": 33, "90%": 94}, "percent_of_heat_by_frequency_cm-1": {"0 to 20": 27, "20 to 40": 36, "40 to 60": 17, "60 to 80": 8, "80 to 100": 3, "100 to 120": 4, "120 to 140": 1, "over 140": 4}, "percent_of_heat_by_branch": {"1": 31, "2": 20, "3": 21, "4": 4, "5": 4, "6": 2, "7 to 24": 19}, "modes_that_carry_the_most_heat": [{"branch": 3, "at": "q = (0, 0, 1/9)", "equivalent_wavevectors": 2, "frequency_cm-1": 14, "speed_km_per_s": 3.0, "lifetime_ps": 74, "percent_of_heat": 2.2}, {"branch": 1, "at": "q = (0, 1/17, 1/9)", "equivalent_wavevectors": 4, "frequency_cm-1": 11, "speed_km_per_s": 1.8, "lifetime_ps": 120, "percent_of_heat": 2.2}, {"branch": 3, "at": "q = (1/9, 0, 0)", "equivalent_wavevectors": 2, "frequency_cm-1": 16, "speed_km_per_s": 3.2, "lifetime_ps": 58, "percent_of_heat": 2.1}, {"branch": 1, "at": "q = (1/9, 0, −1/9)", "equivalent_wavevectors": 2, "frequency_cm-1": 9, "speed_km_per_s": 1.6, "lifetime_ps": 220, "percent_of_heat": 1.9}, {"branch": 3, "at": "q = (0, 1/17, 0)", "equivalent_wavevectors": 2, "frequency_cm-1": 16, "speed_km_per_s": 3.4, "lifetime_ps": 50, "percent_of_heat": 1.8}, {"branch": 2, "at": "q = (1/9, 0, −1/9)", "equivalent_wavevectors": 2, "frequency_cm-1": 9, "speed_km_per_s": 1.6, "lifetime_ps": 130, "percent_of_heat": 1.1}, {"branch": 1, "at": "q = (0, 1/17, 0)", "equivalent_wavevectors": 2, "frequency_cm-1": 7, "speed_km_per_s": 1.5, "lifetime_ps": 150, "percent_of_heat": 1.1}, {"branch": 1, "at": "q = (1/9, 1/17, 1/9)", "equivalent_wavevectors": 4, "frequency_cm-1": 15, "speed_km_per_s": 1.6, "lifetime_ps": 84, "percent_of_heat": 1.0}], "heat_capacity_weighted_anharmonic_linewidth_percent_of_frequency": 2.8, "cubic_forces_at_classical_thermal_displacements_percent_of_harmonic": 22, "four_phonon_percent_of_heat_carrying_phonons_scattering": 10, "tunnelling_percent_of_conductivity": 9}, "ground_state": {"method": "r²SCAN+rVV10", "program": "dft", "energy_above_hull_meV_per_atom": 0, "magnetic_order": "none"}, "notes_on_the_results": {"notes": ["The direction of the lowest principal value lies 3° from the normal to a and b.", "The conductivity would be 11% higher without four-phonon scattering, and 1% lower in the relaxation-time approximation.", "Our own correction for the longest sound waves, which phono3py's mesh samples poorly, gives 8% of the conductivity.", "The grains' walls are taken to scatter every phonon. The conductivity in grains includes 0.12 W/(m K) of tunnelling, which was calculated again with the walls' scattering added to the modes' widths. The values by axis within one grain include tunnelling.", "Tunnelling isn't calculated again for the mean values without four-phonon scattering and with one isotope of each element, but is held at 0.12 W/(m K).", "By the fitted force constants, the lowest optical mode at Γ is 43 cm⁻¹, moving the atoms mostly along b, with 61% of its kinetic energy on Pb, 18% on Th and 12% on Rb (12% on Rb1); and the lowest mode of the waves that double the cell, at q = (1/2, 0, 1/2), is 26 cm⁻¹, with 42% of its kinetic energy on Pb, 36% on Se (28% on Se1) and 22% on Rb (22% on Rb2). Under 40 cm⁻¹ the fit can be off by tens of cm⁻¹, and can hide a weak instability. A mode can be low because its atoms are heavy, so these shares needn't show which atom is held most loosely.", "A separate calculation of its harmonic spectrum, by frozen waves, found no imaginary mode at its own wavevectors.", "The remaining notes are on the crystal's structure and ground state.", "Spin–orbit coupling narrows the gap in r²SCAN+rVV10 little, if at all. In our tests on such compounds of Pb, Bi or Po, that gap was typically 20 to 30% narrower than HSE06's, which may itself be too wide."]}, "run_times": {"this_property": ["Drawing of randomly displaced supercells: 1 s on 4 vCPUs (AMD EPYC).", "r²SCAN+rVV10 single point, 138 runs: from 7 s (40 atoms, 4 k-points) to 34 s (40 atoms, 8 k-points) on 16 vCPUs, summing to 39 min.", "r²SCAN+rVV10 single point, 44 runs: from 25 s to 60 s (both of those: 24 atoms, 8 k-points) on 4 vCPUs (Intel Xeon), summing to 30 min.", "r²SCAN DFPT permittivity and Born charges with their ground state (8 atoms, 54 k-points, further k-points of its own for the field's response): 26 s on 16 vCPUs (Intel Xeon).", "phono3py and FourPhonon, phonon Boltzmann transport with three-phonon scattering and randomly sampled four-phonon processes, after a fit of force constants to given forces (8 atoms, 1,377 three-phonon q-points): 5.6 min on 16 vCPUs (AMD EPYC).", "Together these used 14 vCPU-hours."]}}